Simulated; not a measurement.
{"formula": "CaLa2FeO6", "space_group": "C2/m", "property": "orbital make-up of the electronic states", "method": {"name": "r²SCAN+U (U = 2.5 eV on Fe), with Löwdin's projections of the states", "program": "our DFT code", "known_error": "In our tests on eleven compounds of Cr to Ni, VASP's U, which acts on other orbitals than our DFT code's, gave the d states 1 to 9 points more of the valence edge, in one made the lowest empty state another band's, and moved the d states' centre up by up to 0.4 eV and the anion's p down by up to 0.6 in the five where those were compared, while another choice of orbitals often changes a share by 10 to 60% of itself."}, "notes": ["Our DFT code projects the states on free atoms' orbitals, made orthogonal by Löwdin's method, and our own script averages over energy, so counts and shares are approximate.", "A shell's centre is the mean energy of the middle 80% of its filled states, over all its element's atoms, and its marks are the means around their 10% and 90% points. Its count includes its share of the bonds, so a formally empty shell has one too.", "What a shell has below the lowest energy that is counted, as in the 2s bands of N, O and F, is left out, so its count can be short.", "Energies are from the valence-band top, and states are counted down to −12 eV. A shell may have gaps between its marks, so its centre is a mean and needn't be a level. Weight in a distant band can pull a mark far out, and the centre too.", "The U lowers the filled states of the shell that it acts on and raises the empty ones, so these figures depend on its size.", "The shares of the highest filled and the lowest empty state are means over any states that are degenerate with them. Those within 0.3 eV can differ, since a flatter band nearby can outweigh that state.", "The rest of the states lies in shells that aren't named, such as most elements' outer s, or in no orbital, as between the atoms. Most metals' empty p shells aren't projected on, so their neighbours' counts and shares take in part of that weight.", "The empty d shell of Ca is projected on for the shares, and not for the counts.", "The d shells of Ca and La are wide enough to take in part of the neighbours' states, so their weight in the filled states can be too high.", "The f shell of La is empty in the free atom, so its count is mixed in from other states, and its weight in the filled states depends much on the projection.", "The remaining notes are on the crystal's structure and ground state.", "In our tests on oxides, the gap in r²SCAN with a U missed measured ones by 0.5 eV on average, and was about as often too wide as too narrow.", "r²SCAN+U can choose the wrong magnetic order, or give one to a crystal that really has none."], "caution": "The crystal's structure or ground state is in some doubt; see the notes after the results.", "structure": {"cell": {"a": 9.909, "b": 5.538, "c": 5.704, "beta": 121.24}, "sites": [["Ca", "2a", 0, 0, 0], ["La", "4i", 0.2426, 0, 0.7312], ["Fe", "2d", 0, 0.5, 0.5], ["O", "4i", 0.2621, 0, 0.1514], ["O", "8j", 0.0621, 0.2654, 0.3408]], "relaxed_in": "r²SCAN+U (U = 2.5 eV on Fe)", "starting_structure": "a calculated one from the Materials Project"}, "values": {"filled_shells": {"La 5d": {"electrons_per_atom": 1.2, "centre_eV": -2.62, "lower_mark_eV": -4.1, "upper_mark_eV": -1.2}, "La 4f": {"electrons_per_atom": 0.2, "centre_eV": -1.8, "lower_mark_eV": -3.6, "upper_mark_eV": -0.8}, "Fe 3d": {"electrons_per_atom": 5.6, "centre_eV": -5.68, "lower_mark_eV": -6.9, "upper_mark_eV": -2.3}, "O 2p": {"electrons_per_atom": 4.9, "centre_eV": -2.23, "lower_mark_eV": -4.2, "upper_mark_eV": -0.8}}, "shares_within_0.3_eV_of_the_valence_band_top_percent": {"O 2p": 75, "Fe 3d": 15, "La 5d": 3, "Ca 3d": 2, "La 4f": 1, "the rest": 4}, "shares_within_0.3_eV_of_the_conduction_band_bottom_percent": {"O 2p": 58, "Fe 3d": 30, "Ca 3d": 2, "La 5d": 2, "La 4f": 1, "the rest": 6}, "shares_of_the_highest_filled_state_percent": {"O 2p": 76, "Fe 3d": 15, "La 5d": 3, "La 4f": 1, "the rest": 4}, "shares_of_the_lowest_empty_state_percent": {"O 2p": 56, "Fe 3d": 30, "Ca 3d": 5, "La 5d": 2, "La 4f": 1, "the rest": 6}}, "ground_state": {"method": "r²SCAN+U", "program": "our DFT code", "energy_above_hull_meV_per_atom": 71, "magnetic_order": "antiferromagnetic"}, "notes_on_the_results": {"notes": ["The remaining notes are on the crystal's structure and ground state.", "The crystal's relaxation began in space group P-1 with 10 atoms in the primitive cell, and ended within 0.03 Å of the higher symmetry of space group C2/m.", "The electrons with a U may settle in several states, and this is the lowest that a search found in this cell."]}, "run_times": {"this_property": ["Our DFT code, r²SCAN+U single point with density of states, 2 runs (20 atoms, 100 k-points, 700-point k-mesh for the density of states, spin-polarised): 6.1 to 6.8 min each on 16 vCPUs (AMD EPYC).", "Of these, the runs added for the analysis of the shells (methods run: r²SCAN+U) used 1.8 vCPU-hours.", "Of these, the runs added for the analysis of the band edges (methods run: r²SCAN+U) used 98 vCPU-minutes.", "A calculation may also rest on runs that weren't added for it."]}}